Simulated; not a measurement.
{"material": "amorphous SiO₂/largely crystalline HfO₂ with an oxide layer of 75% B and 25% Ga", "family": "dipole layers between amorphous silica and largely crystalline hafnia", "design": {"dopant": "B", "codopant": "Ga", "share": 25}, "added_cations_1e14_per_cm2": {"B": 5.44, "Ga": 1.81}, "method": "Learned potentials made this structure. NEP89 quenched the two films, and PET-MAD relaxed them, and then, with every mass set to 25 u, melted the middle of the stack at 5000 K, held it at 3200 K for 4.5 ps, cooled it to 1400 K in 9 ps and then to 100 K, and relaxed it. r²SCAN at 500 eV (PAW, Γ point, dipole correction) then relaxed it for up to 12 steps, towards 0.12 eV/Å. Atoms tagged 0 stayed where the potentials put them, and those tagged 2 moved as one body. The undoped stacks' and crystalline oxides' values were calculated beforehand in the DFT code, with the same PAW files. A threshold shift is the vacuum step of a blank, which is the same stack with a layer of HfO₂, less this stack's.", "check_against_measurements": "This method missed its check: for six elements, differences between mean shifts were 0.32 V off, where 0.25 was allowed and predicting no change gives 0.44. That supports a large change's direction, and not its size. The other quantities are unchecked. No measured shift was compared for B. No measured shift was compared for Ga.", "limits": "There is no silicon channel, gate metal or fixed charge, and the layer was put at the interface by hand. The potentials have no explicit long-range electrostatics. PET-MAD's energies favour large dipoles more than r²SCAN's do, so it probably exaggerates differences between layers. The slab's free faces can set its gap. The melt's height is fixed by an assumed volume for each oxide, which the added thickness mostly repeats.", "note": "This is one small glass. Its step scatters from glass to glass by 0.6 to 1.2 V, depending on the layer, so only the mean of many is a prediction. A state's shares are as the DFT code divides it among the atoms, and another division would give other shares.", "zero_of_the_shifts": "The blank only adds HfO₂ to HfO₂, which should shift nothing, yet its vacuum step lies 0.26 ± 0.05 V from that of the stack with no layer, for an unknown cause. So the zero of these shifts is unsure by about that much, and those from the blank were mostly more negative than the measured ones.", "threshold_shift_of_all_cells_V": {"mean": 0.026, "standard_error": 0.08, "cells": 128, "mean_from_the_stack_with_no_layer": 0.29}, "r2SCAN": {"vacuum_step_hafnia_less_silica_eV": -3.339, "slab_gap_eV": 2.725, "highest_filled_state_shares": {"Si": 0.02, "O": 0.95, "Hf": 0.0, "B": 0.02, "Ga": 0.02}, "lowest_empty_state_shares": {"Si": 0.0, "O": 0.4, "Hf": 0.6, "B": 0.0, "Ga": 0.0}, "threshold_shift_V": 1.921, "largest_force_left_eV_per_angstrom": 0.07, "dopants": {"B": {"effective_coordination_number": 2.96, "oxygen_bond_angstrom": 1.371, "share_of_its_oxygens_on_Si": 0.47, "share_of_its_oxygens_on_Hf": 0.41}, "Ga": {"effective_coordination_number": 3.84, "oxygen_bond_angstrom": 1.812, "share_of_its_oxygens_on_Si": 0.5, "share_of_its_oxygens_on_Hf": 0.38}}, "Si_O_Si_bridges": 40, "oxygens_on_one_Si": 16, "O_O_bonds": 0}, "structure_from_the_learned_potentials": {"cell_angstrom": [10.5, 10.5, 29.0], "elements": "Si O O Si Si Si Si O O Si Si O Si O O O O O O Si O O Si O O O O Si O Si O Si O O O O O O Si O O O Si O Si O Si Si O Si O Si Si O O Si O O O O O O O Si O Si O O O O O O O O O Hf Hf Hf O O O Hf O Hf O Hf O Hf Hf Hf O O O Hf O O Hf Hf O O Hf Hf O O O Hf O O Hf O O Hf O O O O O Hf Hf O O Hf O O Hf O O Hf Hf O O O O O O O O O O O Hf O O O O O B B O Ga B B O O Ga O O B B O O O O O", "tags": "00011000001101010111011001100101111101110100111110001101111001001010101012121222221222212211211211212121112211121121212211221222211121121121112211111111111111111111", "positions_angstrom": [[0.76, 0.581, 6.087], [4.452, 4.374, 8.253], [8.65, 3.185, 6.976], [4.487, 5.055, 12.131], [9.391, 4.612, 10.759], [4.683, 7.5, 6.787], [5.706, 1.906, 6.18], [0.191, 9.733, 6.794], [2.17, 0.05, 5.435], [8.631, 1.666, 6.387], [6.94, 6.593, 10.802], [5.616, 5.956, 11.418], [9.533, 9.768, 7.936], [7.413, 10.491, 17.384], [4.379, 6.017, 6.174], [9.081, 3.187, 11.372], [1.183, 1.844, 7.012], [2.488, 0.207, 12.305], [6.547, 5.933, 15.223], [6.427, 0.882, 12.953], [5.341, 3.475, 5.915], [5.86, 10.052, 9.276], [5.772, 4.508, 14.998], [3.704, 10.429, 7.69], [3.813, 7.754, 8.143], [4.695, 9.488, 11.496], [0.935, 7.424, 8.62], [9.352, 4.511, 7.58], [2.787, 3.875, 6.276], [7.746, 6.882, 15.755], [4.206, 8.718, 5.796], [10.428, 0.814, 14.887], [10.277, 9.719, 9.397], [1.67, 5.316, 16.227], [6.322, 10.205, 14.128], [7.022, 0.205, 11.593], [7.197, 1.58, 5.637], [6.981, 8.187, 11.109], [3.276, 4.348, 9.429], [8.229, 5.723, 11.178], [8.646, 0.603, 7.63], [3.874, 4.051, 10.948], [1.56, 3.396, 7.224], [2.054, 3.38, 8.769], [2.543, 7.368, 9.061], [10.122, 6.677, 13.298], [0.619, 8.431, 9.925], [3.926, 0.436, 11.606], [2.26, 8.566, 10.172], [7.62, 7.162, 7.935], [9.89, 1.242, 5.394], [4.726, 0.668, 8.72], [6.177, 9.558, 10.809], [4.876, 1.315, 12.609], [8.622, 8.436, 7.932], [2.116, 9.739, 13.586], [6.878, 6.572, 9.21], [3.939, 1.119, 10.084], [5.233, 4.372, 13.44], [9.582, 4.357, 9.176], [0.354, 4.46, 6.945], [0.618, 10.053, 14.121], [4.675, 0.869, 5.46], [4.265, 4.461, 6.629], [10.151, 1.976, 13.88], [3.661, 10.243, 6.065], [2.764, 5.87, 9.578], [8.454, 5.859, 7.351], [10.42, 7.793, 11.232], [5.608, 1.663, 7.797], [7.28, 2.088, 13.483], [6.298, 7.531, 7.048], [2.275, 8.569, 19.915], [6.537, 1.578, 23.604], [5.651, 8.949, 15.968], [5.099, 1.577, 22.078], [6.399, 2.108, 17.173], [10.354, 5.073, 22.074], [6.211, 10.326, 21.791], [8.982, 5.071, 23.542], [3.685, 6.833, 21.598], [10.349, 1.577, 22.075], [4.759, 6.874, 17.845], [5.096, 8.578, 22.084], [3.683, 10.33, 21.595], [7.684, 10.326, 23.176], [8.943, 3.317, 21.59], [3.505, 6.942, 19.498], [7.687, 6.825, 23.176], [7.687, 3.322, 23.174], [1.812, 10.32, 18.113], [7.611, 8.289, 14.9], [3.725, 8.582, 23.556], [0.998, 5.084, 18.002], [6.722, 3.392, 15.76], [8.937, 6.827, 21.591], [3.396, 10.397, 19.538], [8.515, 10.457, 19.468], [1.285, 8.578, 23.603], [9.935, 5.144, 19.941], [2.434, 6.827, 23.18], [8.912, 3.347, 19.512], [6.22, 3.325, 21.783], [10.156, 3.444, 17.962], [9.65, 10.016, 17.789], [3.574, 3.202, 19.453], [0.97, 3.325, 21.783], [6.542, 5.073, 23.604], [0.987, 1.738, 18.059], [4.4, 9.82, 17.882], [7.577, 7.201, 17.391], [2.436, 3.325, 23.177], [2.477, 5.137, 19.474], [2.299, 1.636, 19.751], [0.963, 6.827, 21.79], [4.897, 8.516, 19.94], [0.961, 10.328, 21.789], [8.731, 6.882, 19.351], [2.432, 10.328, 23.18], [8.977, 8.577, 23.546], [3.663, 7.177, 14.626], [5.959, 8.489, 18.057], [3.727, 1.578, 23.552], [3.692, 3.324, 21.594], [3.427, 6.199, 16.248], [6.212, 6.828, 21.792], [1.29, 5.074, 23.603], [10.348, 8.578, 22.076], [5.103, 5.074, 22.079], [7.389, 4.884, 19.22], [4.799, 1.455, 16.472], [9.993, 8.6, 19.939], [8.933, 10.328, 21.589], [5.062, 5.143, 19.957], [4.775, 1.505, 19.927], [6.537, 8.576, 23.606], [2.274, 3.252, 17.879], [10.22, 6.836, 18.064], [1.284, 1.58, 23.604], [10.04, 1.513, 19.827], [0.889, 8.585, 18.435], [9.21, 6.321, 15.435], [3.731, 5.076, 23.548], [8.977, 1.572, 23.549], [0.76, 1.33, 16.176], [8.983, 0.266, 15.58], [3.076, 7.164, 13.387], [8.692, 10.376, 16.813], [8.938, 4.624, 13.842], [4.296, 10.28, 16.041], [9.461, 5.799, 14.139], [6.04, 4.574, 19.154], [7.626, 1.85, 19.01], [3.29, 6.084, 12.562], [8.844, 2.949, 13.139], [7.503, 8.665, 19.467], [2.239, 7.183, 17.833], [10.422, 6.615, 11.965], [6.56, 9.147, 14.929], [3.09, 10.015, 14.825], [4.432, 4.584, 15.906], [0.194, 5.415, 11.342], [2.256, 8.197, 13.051], [5.508, 3.563, 18.386]]}, "structure_after_r2SCAN": {"cell_angstrom": [10.5, 10.5, 29.0], "elements": "Si O O Si Si Si Si O O Si Si O Si O O O O O O Si O O Si O O O O Si O Si O Si O O O O O O Si O O O Si O Si O Si Si O Si O Si Si O O Si O O O O O O O Si O Si O O O O O O O O O Hf Hf Hf O O O Hf O Hf O Hf O Hf Hf Hf O O O Hf O O Hf Hf O O Hf Hf O O O Hf O O Hf O O Hf O O O O O Hf Hf O O Hf O O Hf O O Hf Hf O O O O O O O O O O O Hf O O O O O B B O Ga B B O O Ga O O B B O O O O O", "tags": "00011000001101010111011001100101111101110100111110001101111001001010101012121222221222212211211211212121112211121121212211221222211121121121112211111111111111111111", "positions_angstrom": [[0.76, 0.581, 6.087], [4.452, 4.374, 8.253], [8.65, 3.185, 6.976], [4.383, 5.153, 12.031], [9.294, 4.663, 10.727], [4.683, 7.5, 6.787], [5.706, 1.906, 6.18], [0.191, 9.733, 6.794], [2.17, 0.05, 5.435], [8.631, 1.666, 6.387], [6.895, 6.683, 10.81], [5.55, 6.057, 11.397], [9.533, 9.768, 7.936], [7.203, 10.85, 17.112], [4.379, 6.017, 6.174], [8.816, 3.28, 11.32], [1.183, 1.844, 7.012], [2.409, 0.313, 12.261], [6.39, 6.172, 15.016], [6.3, 1.081, 12.926], [5.341, 3.475, 5.915], [5.844, 10.083, 9.326], [5.594, 4.752, 14.899], [3.704, 10.429, 7.69], [3.813, 7.754, 8.143], [4.645, 9.603, 11.553], [0.924, 7.447, 8.563], [9.352, 4.511, 7.58], [2.787, 3.875, 6.276], [7.565, 7.107, 15.6], [4.206, 8.718, 5.796], [10.282, 0.928, 14.652], [10.275, 9.73, 9.398], [1.46, 5.589, 15.967], [6.06, 10.46, 14.154], [6.957, 0.302, 11.663], [7.197, 1.58, 5.637], [6.926, 8.267, 11.168], [3.253, 4.358, 9.386], [8.189, 5.825, 11.194], [8.646, 0.603, 7.63], [3.844, 4.084, 10.906], [1.56, 3.396, 7.224], [2.054, 3.38, 8.769], [2.523, 7.372, 9.021], [10.065, 6.736, 13.268], [0.609, 8.425, 9.883], [3.851, 0.543, 11.565], [2.244, 8.546, 10.159], [7.62, 7.162, 7.935], [9.89, 1.242, 5.394], [4.726, 0.668, 8.72], [6.136, 9.639, 10.866], [4.766, 1.494, 12.533], [8.622, 8.436, 7.932], [1.976, 9.807, 13.476], [6.865, 6.638, 9.227], [3.89, 1.162, 10.039], [5.058, 4.494, 13.383], [9.582, 4.357, 9.176], [0.354, 4.46, 6.945], [0.476, 10.106, 14.014], [4.675, 0.869, 5.46], [4.265, 4.461, 6.629], [10.082, 2.013, 13.552], [3.661, 10.243, 6.065], [2.714, 5.868, 9.523], [8.454, 5.859, 7.351], [10.381, 7.764, 11.162], [5.608, 1.663, 7.797], [7.144, 2.27, 13.505], [6.298, 7.531, 7.048], [1.951, 8.847, 19.695], [6.184, 1.873, 23.381], [5.434, 9.083, 15.849], [4.746, 1.872, 21.855], [6.112, 2.354, 17.004], [10.001, 5.367, 21.851], [5.858, 10.621, 21.568], [8.628, 5.366, 23.319], [3.332, 7.127, 21.376], [9.996, 1.871, 21.852], [4.473, 7.129, 17.676], [4.743, 8.873, 21.861], [3.33, 10.625, 21.373], [7.331, 10.62, 22.953], [8.59, 3.612, 21.368], [3.166, 7.214, 19.276], [7.334, 7.12, 22.953], [7.334, 3.617, 22.951], [1.561, 10.602, 17.895], [7.436, 8.522, 14.762], [3.372, 8.877, 23.333], [0.708, 5.362, 17.698], [6.564, 3.684, 15.704], [8.584, 7.122, 21.368], [3.111, 10.676, 19.297], [8.23, 10.753, 19.235], [0.932, 8.872, 23.38], [9.586, 5.428, 19.737], [2.081, 7.122, 22.958], [8.601, 3.642, 19.283], [5.867, 3.62, 21.56], [9.867, 3.721, 17.741], [9.398, 10.301, 17.576], [3.251, 3.496, 19.223], [0.617, 3.619, 21.56], [6.189, 5.368, 23.381], [0.703, 2.018, 17.822], [4.236, 10.185, 17.691], [7.329, 7.445, 17.23], [2.083, 3.619, 22.954], [2.128, 5.421, 19.231], [1.99, 1.924, 19.518], [0.61, 7.121, 21.567], [4.555, 8.795, 19.736], [0.608, 10.623, 21.567], [8.454, 7.179, 19.125], [2.079, 10.623, 22.957], [8.624, 8.872, 23.323], [3.637, 7.307, 14.384], [5.663, 8.727, 17.897], [3.374, 1.872, 23.329], [3.339, 3.618, 21.372], [3.218, 6.478, 16.036], [5.859, 7.122, 21.57], [0.937, 5.369, 23.38], [9.995, 8.872, 21.853], [4.75, 5.369, 21.856], [7.05, 5.152, 19.018], [4.558, 1.758, 16.154], [9.689, 8.896, 19.711], [8.58, 10.622, 21.366], [4.718, 5.424, 19.74], [4.453, 1.792, 19.72], [6.184, 8.871, 23.383], [1.994, 3.526, 17.63], [9.962, 7.107, 17.877], [0.931, 1.875, 23.382], [9.731, 1.809, 19.617], [0.612, 8.878, 18.198], [9.031, 6.525, 15.363], [3.378, 5.37, 23.325], [8.624, 1.866, 23.326], [0.525, 1.551, 15.958], [8.817, 0.426, 15.314], [2.97, 7.27, 13.18], [8.478, 10.662, 16.562], [8.94, 4.667, 13.957], [4.184, 10.548, 15.785], [9.385, 5.898, 14.121], [5.709, 4.842, 18.946], [7.305, 2.123, 18.861], [3.154, 6.184, 12.374], [8.724, 3.082, 13.088], [7.201, 8.986, 19.262], [1.967, 7.483, 17.579], [10.366, 6.617, 11.93], [6.364, 9.339, 14.841], [2.867, 10.0, 14.798], [4.275, 4.88, 15.837], [0.116, 5.387, 11.367], [2.099, 8.28, 12.918], [5.187, 3.809, 18.211]]}, "run_times": ["melt and quench of 2 cells with the learned potential PET-MAD, 64 runs (164 atoms): 2,203 to 5,410 s each on 4 vCPUs (AMD EPYC, Intel Xeon).", "r²SCAN relaxation, 128 runs (164 atoms): 99 to 746 s each on 16 vCPUs (AMD EPYC, Intel Xeon).", "HSE06 single point, 4 runs (164 atoms): 382 to 985 s each on 16 vCPUs (AMD EPYC, Intel Xeon)."]}